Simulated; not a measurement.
{"formula": "Ru2ZnGe", "space_group": "Fm-3m", "property": "orbital make-up of the electronic states", "method": {"name": "r²SCAN, with Löwdin's projections of the states", "program": "our DFT code", "known_error": "In our tests on 61 crystals, our DFT code and VASP agreed within 0.05 eV on a centre and 1 point on a share nine times in ten, but another choice of orbitals often changes a share by 10 to 60% of itself, and typically moves a centre by 0.1 eV, or by 0.3 for an early metal's d and 0.7 for a metal's p."}, "notes": ["Our DFT code projects the states on free atoms' orbitals, made orthogonal by Löwdin's method, and our own script averages over energy, so counts and shares are approximate.", "A shell's centre is the mean energy of the middle 80% of its filled states, over all its element's atoms, and its marks are the means around their 10% and 90% points. Its count includes its share of the bonds, so a formally empty shell has one too.", "In our tests against measurement (in arXiv:1505.05245 and arXiv:2007.11150), r²SCAN put the d states of Zn and Cd 1.6 to 3.2 eV too high.", "Energies are from the Fermi level, and states are counted down to −12 eV, or −17 for Zn 3d, Ge 4s and Ge 4p. A shell may have gaps between its marks, so its centre is a mean and needn't be a level. Weight in a distant band can pull a mark far out, and the centre too.", "Densities of states are of both spins, and are converged to about 5%, except beside narrow peaks and in dips. Those at the Fermi level are averaged over about 0.1 eV, so beside a steep edge they take in its tail.", "The rest of the states lies in shells that aren't named, such as most elements' outer s, or in no orbital, as between the atoms. Most metals' empty p shells aren't projected on, so their neighbours' counts and shares take in part of that weight."], "caution": "The crystal's structure or ground state is in some doubt; see the notes after the results.", "values": {"filled_shells": {"Ru 4d": {"electrons_per_atom": 7.7, "centre_eV": -2.18, "lower_mark_eV": -5.4, "upper_mark_eV": -0.4}, "Zn 3d": {"electrons_per_atom": 9.9, "centre_eV": -7.29, "lower_mark_eV": -7.5, "upper_mark_eV": -6.3}, "Ge 4s": {"electrons_per_atom": 1.3, "centre_eV": -9.72, "lower_mark_eV": -10.9, "upper_mark_eV": -5.2}, "Ge 4p": {"electrons_per_atom": 2.8, "centre_eV": -4.41, "lower_mark_eV": -7.1, "upper_mark_eV": -1.9}}, "states_at_the_fermi_level_per_eV_per_atom": 0.85, "mean_states_per_eV_per_atom_in_ranges_from_the_fermi_level": {"−1.5 to 0 eV": 1.13, "−0.3 to 0 eV": 1.03, "0 to 0.3 eV": 0.63, "0 to 1.5 eV": 0.31}, "shares_at_the_fermi_level_percent": {"Ru 4d": 87, "Ge 4p": 4, "Zn 3d": 2, "Ge 4s": 1, "the rest": 6}, "states_at_the_fermi_level_per_eV_per_atom_of_its_element": {"Ru 4d": 1.48, "Zn 3d": 0.055, "Ge 4s": 0.04, "Ge 4p": 0.14}}, "structure": {"cell": {"a": 5.976}, "sites": [["Ru", "8c", 0.25, 0.25, 0.25], ["Zn", "4a", 0, 0, 0], ["Ge", "4b", 0.5, 0.5, 0.5]], "relaxed_in": "r²SCAN", "starting_structure": "a calculated one from the Alexandria database"}, "ground_state": {"method": "r²SCAN", "program": "our DFT code", "energy_above_hull_meV_per_atom": 45, "magnetic_order": "ferromagnetic", "kind_of_order_is_decided_in_this_method": false}, "notes_on_the_results": {"notes": ["Within 1.5 eV of the Fermi level the density of states, per eV and atom and averaged over about 0.1 eV, is highest (1.32) at −0.55 eV. It stays above half of that from −2.23 to +0.13 eV, which reaches beyond those 1.5 eV. Within 1.5 eV of the Fermi level it is lowest (0.18) at +1.15 eV.", "The remaining notes are on the crystal's structure and ground state.", "The magnetic order is undecided, since the lowest states are too close to rank with confidence. DFT often gives a metal weak moments that the real one lacks, so this one's may not be real."]}, "run_times": {"this_property": ["Our DFT code, r²SCAN single point with density of states (4 atoms, 10×10×10 k-mesh, 19×19×19 k-mesh for the density of states, spin-polarised): 22 s on 4 vCPUs (AMD EPYC)."]}}